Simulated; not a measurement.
{"formula": "Rb2CuBr3", "space_group": "Pnma", "property": "surface energy and band edges", "of": {"face": "(0 0 1)", "termination": "Rb, with Br at 1.01 Å beneath it as cut"}, "method": {"name": "r²SCAN+rVV10 on a slab, with HSE06 for the band edges that are marked so", "program": "dft", "known_error": "In our tests on ten faces, ionisation energies were on average 0.4 eV off in HSE06 and 0.8 in r²SCAN, and up to 1.1 and 1.7 too low (MgO), and seven faces' affinities 0.3 and 0.4 eV off on average, and up to 0.9 and 1.2; the surface energy is untested."}, "notes": ["The band edges are the crystal's own, and leave out the face's states in the gap.", "The cut isn't flat, but goes round some atoms.", "The cut breaks 14.2 Rb–Br (3.43 to 3.48 Å) bonds per nm², for the two new faces together.", "The slab is bare and stoichiometric. A learned potential (PET-OMat) chose its cut and starting positions, from which r²SCAN+rVV10 relaxed it, with its middle held. A reconstruction may have been missed.", "The remaining notes are on the crystal's structure and ground state.", "r²SCAN+rVV10 puts Cu's and Ag's filled d levels too high, so such a compound's gap is typically 1 to 2 eV too narrow, and can close."], "structure": {"cell": {"a": 12.979, "b": 4.334, "c": 13.535}, "sites": [["Rb", "4c", 0.0147, 0.25, 0.1749], ["Rb", "4c", 0.1745, 0.25, 0.5249], ["Cu", "4c", 0.2563, 0.25, 0.8103], ["Br", "4c", 0.1368, 0.25, 0.9502], ["Br", "4c", 0.2748, 0.25, 0.2203], ["Br", "4c", 0.4373, 0.25, 0.8625]], "relaxed_in": "r²SCAN+rVV10", "starting_structure": "a calculated one from the Materials Project", "slab": {"atoms": 48, "thickness_A": 27.1, "surface_cell": {"a": 4.33, "b": 12.98, "gamma": 90.0}}}, "values": {"surface_energy_J_per_m2": 0.3, "ionisation_energy_eV": 3.09, "electron_affinity_eV": 0.77, "ionisation_energy_hse06_eV": 4.13, "electron_affinity_hse06_eV": 0.47, "gap_at_face_eV": 2.06, "filled_surface_states_above_valence_top_eV": 0.26, "tensile_surface_stress_averaged_over_directions_N_per_m": -0.1, "outer_atoms_move_out_from_slab_middle_A": {"Rb": -0.35}}, "ground_state": {"method": "r²SCAN+rVV10", "program": "dft", "energy_above_hull_meV_per_atom": 0, "magnetic_order": "none"}, "run_times": {"this_property": ["The learned potential PET-OMat, first guess at the structure, which DFT may not use (24 atoms): 11 s on 4 vCPUs (AMD EPYC).", "The learned potential PET-OMat, screening and relaxations of candidate slabs, 3 runs (at most 128 atoms): from 37 s (1 face) to 8.8 min (14 faces) on 16 vCPUs, summing to 10 min.", "r²SCAN+rVV10 relaxation in a fixed cell, 8 runs (cell with vacuum): from 16 s (24 atoms, 8 k-points, 4 steps) to 2.0 min (144 atoms, 2 k-points, 5 steps) on 16 vCPUs, summing to 8.3 min.", "r²SCAN+rVV10 single point, 11 runs: from 10 s (24 atoms, 10 k-points, cell with vacuum) to 2.3 min (144 atoms, 4 k-points, cell with vacuum) on 16 vCPUs (AMD EPYC), summing to 9.4 min.", "r²SCAN+rVV10 single point, 4 runs (24 atoms): from 13 s (3 k-points, cell with vacuum) to 24 s (20 k-points) on 4 vCPUs (AMD EPYC), summing to 75 s.", "r²SCAN+rVV10 single point with band energies, 4 runs (cell with vacuum): from 43 s (48 atoms, 10 k-points, bands at 21 k-points) to 7.7 min (144 atoms, 4 k-points, bands at 9 k-points) on 16 vCPUs (AMD EPYC), summing to 15 min.", "r²SCAN+rVV10 single point with band energies (24 atoms, 12 k-points, bands at 1 k-point): 18 s on 4 vCPUs (AMD EPYC).", "HSE06 single point (24 atoms, 12 k-points): 26 s on 32 vCPUs (AMD EPYC).", "HSE06 single point, 4 runs (cell with vacuum): from 20 s (24 atoms, 3 k-points) to 2.3 min (96 atoms, 1 k-point) on 16 vCPUs (AMD EPYC), summing to 4.4 min.", "Together these used 13 vCPU-hours.", "These runs were for 4 cuts of its faces together."]}}